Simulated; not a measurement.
{"formula": "CaAg2RhF8", "space_group": "P2/m", "property": "magnetic moments under pressure", "method": {"name": "r²SCAN, from cells of slightly less and more volume with the shape and atoms relaxed, at 0 K", "program": "dft", "known_error": "In our tests of r²SCAN on three strongly magnetic metals, the net moment's fall with pressure was within 12% of the measured one in two of them, but three times too small in YFe₂, and in 29 crystals whose d ln m/d ln V was 1 or more, another meta-GGA found no magnetic order in half, and typically differed by a factor of two in the rest."}, "notes": ["The remaining notes are on the crystal's structure and ground state.", "Without a U, r²SCAN can turn an insulating oxide or halide with moments into a metal.", "r²SCAN can give a metal moments that are too large, or that the real one lacks, and can choose the wrong order."], "caution": "The crystal's structure or ground state is in some doubt; see the notes after the results.", "values": {"log_moment_slope_with_log_volume": 0.15, "hydrostatic_bulk_modulus_GPa": 27.5}, "structure": {"cell": {"a": 4.453, "b": 6.952, "c": 5.452, "beta": 96.82}, "sites": [["Ag", "2i", 0, 0.2568, 0], ["Ca", "1g", 0.5, 0, 0.5], ["Rh", "1h", 0.5, 0.5, 0.5], ["F", "2m", 0.063, 0, 0.2524], ["F", "2n", 0.1187, 0.5, 0.2815], ["F", "4o", 0.4026, 0.2826, 0.7121]], "relaxed_in": "r²SCAN", "starting_structure": "a calculated one from the Alexandria database"}, "ground_state": {"method": "r²SCAN", "program": "dft", "energy_above_hull_meV_per_atom": 42, "magnetic_order": "ferromagnetic", "kind_of_order_is_decided_in_this_method": false}, "notes_on_the_results": {"notes": ["With 2% less and more volume (steps of 0.02 in ln V), and the shape and atoms relaxed, in the same magnetic order, the pressure changes by +0.64 and −0.46 GPa, which is a bulk modulus of 27.5 GPa. Each 1% of volume changes a by 1.06%, b by −0.14% and c by 0.04%, and the angles too.", "The integral of the spin density's size, which is 0.09 μB per atom, changes by −0.33% when squeezed and by +0.25% when stretched, so d ln m/d ln V is 0.15. The net moment doesn't change.", "The remaining notes are on the crystal's structure and ground state.", "The magnetic order is undecided, since the lowest states are too close to rank with confidence.", "The ground state's Fermi level lies about 0.4 eV below a gap of about 1.9 eV, with 1 hole between them for every 12 atoms."]}, "run_times": {"this_property": ["r²SCAN relaxation in a fixed cell, 9 runs (12 atoms, 550 k-points, spin-polarised): from 26 s (2 steps) to 79 s (5 steps) on 16 vCPUs (AMD EPYC), summing to 7.7 min."]}}